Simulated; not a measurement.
{"formula": "ZrC", "space_group": "Fm-3m", "property": "relaxed structure and ground state", "method": {"name": "MS2", "program": "VASP 6.6.1", "in_general": "The crystal is relaxed with density functional theory in VASP, a plane-wave PAW code, using MS2, a meta-GGA functional, with spin. DFT starts from a learned potential's guess (PET-MAD or PET-OMat) where that lies near the starting structure, and from the starting structure too where the guess goes far. A few collinear magnetic orders are tried wherever a moment survives, and the relaxation keeps the starting symmetry unless such an order lowers it. All this is at 0 K, for perfectly ordered crystals, without zero-point energy, spin–orbit coupling, a Hubbard U or long-range dispersion forces. VASP gives the energies, forces and stresses, and our own optimiser moves the atoms and the cell, with the stress corrected for the finite cutoff. In our tests, runs on one structure settled in states up to 0.17 eV per atom apart, and volumes were up to 8% too small."}, "structure": {"cell": {"a": 4.697}, "sites": [["Zr", "4a", 0, 0, 0], ["C", "4b", 0.5, 0.5, 0.5]], "relaxed_in": "MS2", "starting_structure": "a measured one from the Crystallography Open Database", "before_relaxation": {"space_group": "Fm-3m", "cell": {"a": 4.7}, "sites": [["Zr", "4a", 0, 0, 0], ["C", "4b", 0.5, 0.5, 0.5]]}}, "values": {"volume_Å3_per_atom": 12.95, "density_g_per_cm3": 6.62, "formation_energy_eV_per_atom": -0.916, "band_gap_eV": 0.0, "magnetic_order": "none"}, "measured": ["Measured at 298 K: a = 4.700 Å (Journal of Solid State Chemistry, 2012; COD 1562921). The relaxed volume is 0.2% smaller."], "notes_on_the_results": {"notes": ["Relaxed ZrC: space group Fm-3m, 2 atoms in the primitive cell, 12.95 Å³ per atom, 6.62 g/cm³", "Neighbours: Zr has 6 C at 2.35 Å and 12 Zr at 3.32 Å [ZrC₆ octahedron]. C has 6 Zr at 2.35 Å.", "Formation energy: −0.916 eV per atom, from hcp Zr (space group P6_3/mmc) and graphite (space group P6_3/mmc).", "Magnetism: no moments. No lower state came from starting with parallel spins.", "Band gap (MS2): none, so it is a metal. Its electrons could fill whole bands, but these overlap the next by at least 1.34 eV. The density of states at the Fermi level, averaged over about 0.1 eV, is 0.14 per eV per atom."]}, "run_times": {"this_calculation": ["VASP, MS2 single point, 3 runs (2 atoms, light settings): from 17 s (12×12×12 k-mesh) to 32 s (12×12×12 k-mesh, spin-polarised) on 4 vCPUs (Intel Xeon), summing to 74 s.", "The learned potential PET-OMat, finite-difference Hessian to precondition DFT's relaxation, 2 runs (2 atoms): 7 to 12 s each on 4 vCPUs.", "VASP, MS2 relaxation, 2 runs (2 atoms, 3 steps): 50 s (12×12×12 k-mesh) and 68 s (16×16×16 k-mesh) on 4 vCPUs (Intel Xeon).", "VASP, MS2 single point with band energies (2 atoms, 12×12×12 k-mesh, bands at 145 k-points): 38 s on 4 vCPUs (Intel Xeon).", "Together these used 17 vCPU-minutes."]}}